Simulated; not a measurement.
{"formula": "Cu2CdGeTe2Se2", "space_group": "C2", "property": "point defect", "of": {"defect": "Se on Te's site"}, "method": {"name": "HSE06 supercell at one k-point, with the atoms held where r²SCAN+rVV10 left them after a search in PBEsol, and corrected for its size", "program": "VASP 6.6.1, with our DFT code for the band gap and the permittivities, and pydefect 0.10.1 for the correction"}, "notes": ["An electron that might trap itself beside it wasn't sought. Only the nearest neighbours are listed, so longer bonds may be left out.", "The remaining notes are on the crystal's structure and ground state.", "The ground state's two gaps alone don't show whether spin–orbit coupling has inverted the bands.", "r²SCAN+rVV10 puts Cu's and Ag's filled d levels too high, so such a compound's gap is typically 0.6 to 1.1 eV too narrow, and can close."], "caution": "Some of these results are doubtful; see the notes after them.", "structure": {"cell": {"a": 12.835, "b": 5.953, "c": 5.943, "beta": 116.65}, "sites": [["Cu", "4c", 0.2498, 0, 0.2764], ["Cd", "2a", 0, 0.4912, 0], ["Ge", "2b", 0, 0.0285, 0.5], ["Te", "4c", 0.1401, 0.7749, 0.8708], ["Se", "4c", 0.1336, 0.2421, 0.3976]], "relaxed_in": "r²SCAN+rVV10", "starting_structure": "a calculated one from the Open Quantum Materials Database"}, "values": {"host_band_gap_eV": 0.79, "stable_charges": [0], "transition_levels": []}, "ground_state": {"method": "r²SCAN+rVV10", "program": "our DFT code", "energy_above_hull_meV_per_atom": 21, "magnetic_order": "none"}, "notes_on_the_results": {"notes": ["Charges from +2 to −2 were calculated, in a supercell of 48 atoms whose images lie 11.0 Å apart. There, at one mean-value k-point, away from Γ, VASP relaxed 15 defect structures with PBEsol, and then, with r²SCAN+rVV10, the best at each charge that the defect held. A relaxation stops, often at its first step in the second functional, once it is predicted to gain under 4 meV more in the first or 8 meV in the second, and that gain is counted. One that runs out of steps may have up to 50 meV left. The size correction (after Kumagai and Oba) uses a static permittivity of 12.5 to 13.6 by axis, from our DFT code's perturbation theory with r²SCAN. That functional gives this crystal a direct gap of only 0.20 eV, so the permittivity is a rough one, from a coarse k-mesh that avoids the points of high symmetry.", "VASP then ran HSE06 on one of the defect's structures and on the perfect cell, with the atoms held. Those are the states that were stable in r²SCAN or might become so, and the hybrid hasn't tested any other charge. The valence-band top is the perfect cell's highest level, moved by r²SCAN's step from its k-point to the true top, and the gap of 0.8 eV is HSE06's by our DFT code. These values leave out spin–orbit coupling, which narrows the ground state's gap by 0.07 eV.", "The defect is neutral at every Fermi level, with no level found in the gap. No positive state was found to be stable in the gap. No negative state was found to be stable in the gap.", "Counting from the valence-band top, the study from r²SCAN+rVV10's energies, in the same gap, has no level in the gap.", "At a charge of 0, it has 2 Cu at 2.42 Å, 1 Ge at 2.45 Å and 1 Cd at 2.69 Å, where Te had 2 Cu at 2.56 Å, 1 Ge at 2.61 Å and 1 Cd at 2.81 Å."], "on_the_method": {"known_error": "This sort of defect wasn't checked systematically, but donors' levels deeper than 0.1 eV were 0.3 eV from measured ones on average, and anion vacancies' 0.5 eV."}}, "run_times": {"this_property": ["Our DFT code, r²SCAN single point, 2 runs (8 atoms): 12 s (48 k-points) and 20 s (200 k-points) on 4 vCPUs (AMD EPYC).", "Our DFT code, r²SCAN single point with band energies (8 atoms, 135 k-points, bands at 179 k-points): 12 s on 16 vCPUs (Intel Xeon).", "Our DFT code, r²SCAN single point with band energies (8 atoms, 135 k-points, bands at 5 k-points): 14 s on 4 vCPUs (AMD EPYC).", "Our DFT code, HSE06 single point with band energies, 2 runs (8 atoms, 75 k-points): 2.1 min (bands at 1 k-point) and 2.5 min (bands at 5 k-points) on 16 vCPUs (AMD EPYC).", "Our DFT code, HSE06 single point (8 atoms, 75 k-points): 99 s on 16 vCPUs (AMD EPYC).", "Our DFT code, r²SCAN single point with band energies (8 atoms, 5×5×5 k-mesh, bands at 4 k-points): 20 s on 4 vCPUs (AMD EPYC).", "Our DFT code, r²SCAN DFPT permittivity and Born charges with their ground state (8 atoms, 42 k-points): 3.2 min on 16 vCPUs (AMD EPYC).", "Our DFT code, r²SCAN DFPT Γ-point phonons with their ground state (8 atoms, 42 k-points): 15 min on 16 vCPUs (AMD EPYC).", "pydefect, finite-size charge corrections, 12 runs: 2 to 3 s each on 4 vCPUs (AMD EPYC), summing to 25 s.", "Its runs, timed or not, include those on the perfect crystal, and the semilocal search for the defect's structures."]}}